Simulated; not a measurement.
{"series": "exchange with a surface group, as the reaction changes (crystal: 4H-SiC; face: (000-1); cover of the other sites: H; at a surface C atom)", "what_changes": "the reaction", "about": "These values are gathered from the members' own records, and the series may have further members that aren't given here. A pair of members is compared in the methods that have both. The methods disagree on it if two put it in opposite orders, each by more than any stated margin, and it's otherwise too close to tell if one is within that margin. Signs are counted likewise. A percentage is null where the mean size is within the margin. Agreement between methods doesn't show that they're right.", "quantities": [{"quantity": "the barrier from the lowest earlier minimum on the surface to the saddle, in eV", "methods_and_checks": ["Plane-wave PAW DFT on slabs in VASP 6.6.1, with no zero-point terms. A learned potential proposed the structures, r²SCAN+rVV10 converged them, and any other method is a single point on those. This sort of step hasn't been checked against measurements. Where 17 of our saddles' energies from the gas were set against experiments, mostly for small molecules on silicon and metals, r²SCAN+rVV10 was off by 0.38 eV on average (70% of their mean size), and too low in 16. On the same structures the error was 0.30 eV (55%) in rev-vdW-DF2, 0.28 eV (51%) in RPBE. These checks, and any counts of repeated searches, are from calculations in our DFT code, another code. On our DFT code's structures for 81 cases, VASP's barriers and energies differed from that code's by a mean 0.016 eV in r²SCAN+rVV10 (1.4% of their mean size), by 0.009 eV or less in HSE06-D3(BJ) and RPBE (under 1%), and by 0.031 eV in rev-vdW-DF2 (3%). In the 38 quickest of 64 cases that were repeated whole, r²SCAN+rVV10's values differed by a median 0.013 eV (1%). But three of those searches ended with another path or site, and had values up to fourfold, or 1.5 eV, apart. RPBE has no dispersion term, so can put a state that dispersion binds, as it does a large adsorbed molecule, far too high. The methods' agreement is therefore also counted without it. A value “on a cluster” is a hybrid's on the slab, corrected to the named method on a cluster that is cut from it, and so isn't independent of that hybrid's."], "members": [{"member": "Al(CH₃)₃(g) + H* → Al(CH₃)₂* + CH₄(g)", "r²SCAN+rVV10": 1.32, "CCSD(T) on a cluster": 1.53, "HSE06-D3(BJ)": 1.36, "rev-vdW-DF2": 1.34, "RPBE": 1.78, "ωB97M-V on a cluster": 1.56}, {"member": "CH₄(g) + H* → CH₃* + H₂(g)", "note": "Its value was withheld."}, {"member": "SiH₂Cl₂(g) + H* → SiH₂Cl* + HCl(g)", "r²SCAN+rVV10": 2.53, "CCSD(T) on a cluster": 2.65, "HSE06-D3(BJ)": 2.42, "rev-vdW-DF2": 2.4, "RPBE": 3.07, "ωB97M-V on a cluster": 2.6}, {"member": "SiH₄(g) + H* → SiH₃* + H₂(g)", "note": "Its own record lists a doubt.", "r²SCAN+rVV10": 2.88, "CCSD(T) on a cluster": 3.0, "HSE06-D3(BJ)": 2.9, "rev-vdW-DF2": 2.66, "RPBE": 3.01, "ωB97M-V on a cluster": 3.06}], "agreement": {"margin": 0.03, "all methods but CCSD(T) on a cluster and RPBE and ωB97M-V on a cluster": {"on_each_member's_sign": {"agree": 3, "disagree": 0}, "on_each_pair's_order": {"agree": 3, "disagree": 0}}, "all methods": {"on_each_member's_sign": {"agree": 3, "disagree": 0}, "on_each_pair's_order": {"agree": 2, "disagree": 1}}, "HSE06-D3(BJ) against r²SCAN+rVV10": {"on_each_member's_sign": {"agree": 3, "disagree": 0}, "on_each_pair's_order": {"agree": 3, "disagree": 0}, "mean_difference": -0.0167, "mean_absolute_difference_as_percent_of_the_mean_size": 2.5, "mean_absolute_difference_in_changes_between_members_as_percent_of_their_mean_size": 9.6}, "rev-vdW-DF2 against r²SCAN+rVV10": {"on_each_member's_sign": {"agree": 3, "disagree": 0}, "on_each_pair's_order": {"agree": 3, "disagree": 0}, "mean_difference": -0.11, "mean_absolute_difference_as_percent_of_the_mean_size": 5.5, "mean_absolute_difference_in_changes_between_members_as_percent_of_their_mean_size": 15.4}, "CCSD(T) on a cluster against r²SCAN+rVV10": {"on_each_member's_sign": {"agree": 3, "disagree": 0}, "on_each_pair's_order": {"agree": 3, "disagree": 0}, "mean_difference": 0.15, "mean_absolute_difference_as_percent_of_the_mean_size": 6.7, "mean_absolute_difference_in_changes_between_members_as_percent_of_their_mean_size": 5.8}, "RPBE against r²SCAN+rVV10": {"on_each_member's_sign": {"agree": 3, "disagree": 0}, "on_each_pair's_order": {"agree": 2, "disagree": 1}, "mean_difference": 0.377, "mean_absolute_difference_as_percent_of_the_mean_size": 16.8, "mean_absolute_difference_in_changes_between_members_as_percent_of_their_mean_size": 26.3}, "ωB97M-V on a cluster against r²SCAN+rVV10": {"on_each_member's_sign": {"agree": 3, "disagree": 0}, "on_each_pair's_order": {"agree": 3, "disagree": 0}, "mean_difference": 0.163, "mean_absolute_difference_as_percent_of_the_mean_size": 7.3, "mean_absolute_difference_in_changes_between_members_as_percent_of_their_mean_size": 10.9}}}, {"quantity": "the largest rise on the whole way from the reactants to the products, any desorption included, in eV", "methods_and_checks": ["Plane-wave PAW DFT on slabs in VASP 6.6.1, with no zero-point terms. A learned potential proposed the structures, r²SCAN+rVV10 converged them, and any other method is a single point on those. This sort of step hasn't been checked against measurements. Where 17 of our saddles' energies from the gas were set against experiments, mostly for small molecules on silicon and metals, r²SCAN+rVV10 was off by 0.38 eV on average (70% of their mean size), and too low in 16. On the same structures the error was 0.30 eV (55%) in rev-vdW-DF2, 0.28 eV (51%) in RPBE. These checks, and any counts of repeated searches, are from calculations in our DFT code, another code. On our DFT code's structures for 81 cases, VASP's barriers and energies differed from that code's by a mean 0.016 eV in r²SCAN+rVV10 (1.4% of their mean size), by 0.009 eV or less in HSE06-D3(BJ) and RPBE (under 1%), and by 0.031 eV in rev-vdW-DF2 (3%). In the 38 quickest of 64 cases that were repeated whole, r²SCAN+rVV10's values differed by a median 0.013 eV (1%). But three of those searches ended with another path or site, and had values up to fourfold, or 1.5 eV, apart. RPBE has no dispersion term, so can put a state that dispersion binds, as it does a large adsorbed molecule, far too high. The methods' agreement is therefore also counted without it. A value “on a cluster” is a hybrid's on the slab, corrected to the named method on a cluster that is cut from it, and so isn't independent of that hybrid's."], "members": [{"member": "Al(CH₃)₃(g) + H* → Al(CH₃)₂* + CH₄(g)", "r²SCAN+rVV10": 1.32, "CCSD(T) on a cluster": 1.53, "HSE06-D3(BJ)": 1.36, "rev-vdW-DF2": 1.34, "RPBE": 2.02, "ωB97M-V on a cluster": 1.56}, {"member": "CH₄(g) + H* → CH₃* + H₂(g)", "note": "Its value was withheld."}, {"member": "SiH₂Cl₂(g) + H* → SiH₂Cl* + HCl(g)", "r²SCAN+rVV10": 2.53, "CCSD(T) on a cluster": 2.65, "HSE06-D3(BJ)": 2.42, "rev-vdW-DF2": 2.4, "RPBE": 3.21, "ωB97M-V on a cluster": 2.6}, {"member": "SiH₄(g) + H* → SiH₃* + H₂(g)", "note": "Its own record lists a doubt.", "r²SCAN+rVV10": 2.88, "CCSD(T) on a cluster": 3.0, "HSE06-D3(BJ)": 2.9, "rev-vdW-DF2": 2.66, "RPBE": 3.09, "ωB97M-V on a cluster": 3.06}], "agreement": {"margin": 0.03, "all methods but CCSD(T) on a cluster and RPBE and ωB97M-V on a cluster": {"on_each_member's_sign": {"agree": 3, "disagree": 0}, "on_each_pair's_order": {"agree": 3, "disagree": 0}}, "all methods": {"on_each_member's_sign": {"agree": 3, "disagree": 0}, "on_each_pair's_order": {"agree": 2, "disagree": 1}}, "HSE06-D3(BJ) against r²SCAN+rVV10": {"on_each_member's_sign": {"agree": 3, "disagree": 0}, "on_each_pair's_order": {"agree": 3, "disagree": 0}, "mean_difference": -0.0167, "mean_absolute_difference_as_percent_of_the_mean_size": 2.5, "mean_absolute_difference_in_changes_between_members_as_percent_of_their_mean_size": 9.6}, "rev-vdW-DF2 against r²SCAN+rVV10": {"on_each_member's_sign": {"agree": 3, "disagree": 0}, "on_each_pair's_order": {"agree": 3, "disagree": 0}, "mean_difference": -0.11, "mean_absolute_difference_as_percent_of_the_mean_size": 5.5, "mean_absolute_difference_in_changes_between_members_as_percent_of_their_mean_size": 15.4}, "CCSD(T) on a cluster against r²SCAN+rVV10": {"on_each_member's_sign": {"agree": 3, "disagree": 0}, "on_each_pair's_order": {"agree": 3, "disagree": 0}, "mean_difference": 0.15, "mean_absolute_difference_as_percent_of_the_mean_size": 6.7, "mean_absolute_difference_in_changes_between_members_as_percent_of_their_mean_size": 5.8}, "RPBE against r²SCAN+rVV10": {"on_each_member's_sign": {"agree": 3, "disagree": 0}, "on_each_pair's_order": {"agree": 2, "disagree": 1}, "mean_difference": 0.53, "mean_absolute_difference_as_percent_of_the_mean_size": 23.6, "mean_absolute_difference_in_changes_between_members_as_percent_of_their_mean_size": 31.4}, "ωB97M-V on a cluster against r²SCAN+rVV10": {"on_each_member's_sign": {"agree": 3, "disagree": 0}, "on_each_pair's_order": {"agree": 3, "disagree": 0}, "mean_difference": 0.163, "mean_absolute_difference_as_percent_of_the_mean_size": 7.3, "mean_absolute_difference_in_changes_between_members_as_percent_of_their_mean_size": 10.9}}}, {"quantity": "the saddle's energy from the gas, in eV", "methods_and_checks": ["Plane-wave PAW DFT on slabs in VASP 6.6.1, with no zero-point terms. A learned potential proposed the structures, r²SCAN+rVV10 converged them, and any other method is a single point on those. This sort of step hasn't been checked against measurements. Where 17 of our saddles' energies from the gas were set against experiments, mostly for small molecules on silicon and metals, r²SCAN+rVV10 was off by 0.38 eV on average (70% of their mean size), and too low in 16. On the same structures the error was 0.30 eV (55%) in rev-vdW-DF2, 0.28 eV (51%) in RPBE. These checks, and any counts of repeated searches, are from calculations in our DFT code, another code. On our DFT code's structures for 81 cases, VASP's barriers and energies differed from that code's by a mean 0.016 eV in r²SCAN+rVV10 (1.4% of their mean size), by 0.009 eV or less in HSE06-D3(BJ) and RPBE (under 1%), and by 0.031 eV in rev-vdW-DF2 (3%). In the 38 quickest of 64 cases that were repeated whole, r²SCAN+rVV10's values differed by a median 0.013 eV (1%). But three of those searches ended with another path or site, and had values up to fourfold, or 1.5 eV, apart. RPBE has no dispersion term, so can put a state that dispersion binds, as it does a large adsorbed molecule, far too high. The methods' agreement is therefore also counted without it. A value “on a cluster” is a hybrid's on the slab, corrected to the named method on a cluster that is cut from it, and so isn't independent of that hybrid's."], "members": [{"member": "Al(CH₃)₃(g) + H* → Al(CH₃)₂* + CH₄(g)", "r²SCAN+rVV10": 0.85, "CCSD(T) on a cluster": 0.99, "HSE06-D3(BJ)": 0.77, "rev-vdW-DF2": 0.88, "RPBE": 2.02, "ωB97M-V on a cluster": 1.01}, {"member": "CH₄(g) + H* → CH₃* + H₂(g)", "note": "Its value was withheld."}, {"member": "SiH₂Cl₂(g) + H* → SiH₂Cl* + HCl(g)", "r²SCAN+rVV10": 2.24, "CCSD(T) on a cluster": 2.28, "HSE06-D3(BJ)": 2.0, "rev-vdW-DF2": 2.1, "RPBE": 3.21, "ωB97M-V on a cluster": 2.22}, {"member": "SiH₄(g) + H* → SiH₃* + H₂(g)", "note": "Its own record lists a doubt.", "r²SCAN+rVV10": 2.71, "CCSD(T) on a cluster": 2.79, "HSE06-D3(BJ)": 2.65, "rev-vdW-DF2": 2.48, "RPBE": 3.09, "ωB97M-V on a cluster": 2.84}], "agreement": {"margin": 0.03, "all methods but CCSD(T) on a cluster and RPBE and ωB97M-V on a cluster": {"on_each_member's_sign": {"agree": 3, "disagree": 0}, "on_each_pair's_order": {"agree": 3, "disagree": 0}}, "all methods": {"on_each_member's_sign": {"agree": 3, "disagree": 0}, "on_each_pair's_order": {"agree": 2, "disagree": 1}}, "HSE06-D3(BJ) against r²SCAN+rVV10": {"on_each_member's_sign": {"agree": 3, "disagree": 0}, "on_each_pair's_order": {"agree": 3, "disagree": 0}, "mean_difference": -0.127, "mean_absolute_difference_as_percent_of_the_mean_size": 6.6, "mean_absolute_difference_in_changes_between_members_as_percent_of_their_mean_size": 9.7}, "rev-vdW-DF2 against r²SCAN+rVV10": {"on_each_member's_sign": {"agree": 3, "disagree": 0}, "on_each_pair's_order": {"agree": 3, "disagree": 0}, "mean_difference": -0.113, "mean_absolute_difference_as_percent_of_the_mean_size": 6.9, "mean_absolute_difference_in_changes_between_members_as_percent_of_their_mean_size": 14.0}, "CCSD(T) on a cluster against r²SCAN+rVV10": {"on_each_member's_sign": {"agree": 3, "disagree": 0}, "on_each_pair's_order": {"agree": 3, "disagree": 0}, "mean_difference": 0.0867, "mean_absolute_difference_as_percent_of_the_mean_size": 4.5, "mean_absolute_difference_in_changes_between_members_as_percent_of_their_mean_size": 5.4}, "RPBE against r²SCAN+rVV10": {"on_each_member's_sign": {"agree": 3, "disagree": 0}, "on_each_pair's_order": {"agree": 2, "disagree": 1}, "mean_difference": 0.84, "mean_absolute_difference_as_percent_of_the_mean_size": 43.4, "mean_absolute_difference_in_changes_between_members_as_percent_of_their_mean_size": 42.5}, "ωB97M-V on a cluster against r²SCAN+rVV10": {"on_each_member's_sign": {"agree": 3, "disagree": 0}, "on_each_pair's_order": {"agree": 3, "disagree": 0}, "mean_difference": 0.09, "mean_absolute_difference_as_percent_of_the_mean_size": 5.3, "mean_absolute_difference_in_changes_between_members_as_percent_of_their_mean_size": 9.7}}}, {"quantity": "the adsorption energy, in eV", "methods_and_checks": ["Plane-wave PAW DFT on slabs in VASP 6.6.1, with no zero-point terms. A learned potential proposed the structures, r²SCAN+rVV10 converged them, and any other method is a single point on those. This sort of step hasn't been checked against measurements. Where 17 of our saddles' energies from the gas were set against experiments, mostly for small molecules on silicon and metals, r²SCAN+rVV10 was off by 0.38 eV on average (70% of their mean size), and too low in 16. On the same structures the error was 0.30 eV (55%) in rev-vdW-DF2, 0.28 eV (51%) in RPBE. These checks, and any counts of repeated searches, are from calculations in our DFT code, another code. On our DFT code's structures for 81 cases, VASP's barriers and energies differed from that code's by a mean 0.016 eV in r²SCAN+rVV10 (1.4% of their mean size), by 0.009 eV or less in HSE06-D3(BJ) and RPBE (under 1%), and by 0.031 eV in rev-vdW-DF2 (3%). In the 38 quickest of 64 cases that were repeated whole, r²SCAN+rVV10's values differed by a median 0.013 eV (1%). But three of those searches ended with another path or site, and had values up to fourfold, or 1.5 eV, apart. RPBE has no dispersion term, so can put a state that dispersion binds, as it does a large adsorbed molecule, far too high. The methods' agreement is therefore also counted without it. A value “on a cluster” is a hybrid's on the slab, corrected to the named method on a cluster that is cut from it, and so isn't independent of that hybrid's."], "members": [{"member": "Al(CH₃)₃(g) + H* → Al(CH₃)₂* + CH₄(g)", "r²SCAN+rVV10": -0.46, "CCSD(T) on a cluster": -0.54, "HSE06-D3(BJ)": -0.59, "rev-vdW-DF2": -0.46, "RPBE": 0.24, "ωB97M-V on a cluster": -0.55}, {"member": "CH₄(g) + H* → CH₃* + H₂(g)", "r²SCAN+rVV10": -0.11, "CCSD(T) on a cluster": -0.13, "HSE06-D3(BJ)": -0.14, "rev-vdW-DF2": -0.12, "RPBE": 0.05, "ωB97M-V on a cluster": -0.13}, {"member": "SiH₂Cl₂(g) + H* → SiH₂Cl* + HCl(g)", "r²SCAN+rVV10": -0.29, "CCSD(T) on a cluster": -0.37, "HSE06-D3(BJ)": -0.42, "rev-vdW-DF2": -0.3, "RPBE": 0.14, "ωB97M-V on a cluster": -0.38}, {"member": "SiH₄(g) + H* → SiH₃* + H₂(g)", "note": "Its own record lists a doubt.", "r²SCAN+rVV10": -0.16, "CCSD(T) on a cluster": -0.21, "HSE06-D3(BJ)": -0.25, "rev-vdW-DF2": -0.18, "RPBE": 0.08, "ωB97M-V on a cluster": -0.22}], "agreement": {"margin": 0.03, "all methods but CCSD(T) on a cluster and RPBE and ωB97M-V on a cluster": {"on_each_member's_sign": {"agree": 4, "disagree": 0}, "on_each_pair's_order": {"agree": 6, "disagree": 0}}, "all methods": {"on_each_member's_sign": {"agree": 0, "disagree": 4}, "on_each_pair's_order": {"agree": 0, "disagree": 5, "too_close_to_tell": 1}}, "HSE06-D3(BJ) against r²SCAN+rVV10": {"on_each_member's_sign": {"agree": 4, "disagree": 0}, "on_each_pair's_order": {"agree": 6, "disagree": 0}, "mean_difference": -0.095, "mean_absolute_difference_as_percent_of_the_mean_size": 37.3, "mean_absolute_difference_in_changes_between_members_as_percent_of_their_mean_size": 28.8}, "rev-vdW-DF2 against r²SCAN+rVV10": {"on_each_member's_sign": {"agree": 4, "disagree": 0}, "on_each_pair's_order": {"agree": 6, "disagree": 0}, "mean_difference": -0.01, "mean_absolute_difference_as_percent_of_the_mean_size": 3.9, "mean_absolute_difference_in_changes_between_members_as_percent_of_their_mean_size": 5.1}, "CCSD(T) on a cluster against r²SCAN+rVV10": {"on_each_member's_sign": {"agree": 4, "disagree": 0}, "on_each_pair's_order": {"agree": 6, "disagree": 0}, "mean_difference": -0.0575, "mean_absolute_difference_as_percent_of_the_mean_size": 22.5, "mean_absolute_difference_in_changes_between_members_as_percent_of_their_mean_size": 17.8}, "RPBE against r²SCAN+rVV10": {"on_each_member's_sign": {"agree": 0, "disagree": 4}, "on_each_pair's_order": {"agree": 0, "disagree": 5, "too_close_to_tell": 1}, "mean_difference": 0.383, "mean_absolute_difference_as_percent_of_the_mean_size": 150.0, "mean_absolute_difference_in_changes_between_members_as_percent_of_their_mean_size": 153.4}, "ωB97M-V on a cluster against r²SCAN+rVV10": {"on_each_member's_sign": {"agree": 4, "disagree": 0}, "on_each_pair's_order": {"agree": 6, "disagree": 0}, "mean_difference": -0.065, "mean_absolute_difference_as_percent_of_the_mean_size": 25.5, "mean_absolute_difference_in_changes_between_members_as_percent_of_their_mean_size": 20.3}}}, {"quantity": "the reaction energy, in eV", "methods_and_checks": ["Plane-wave PAW DFT on slabs in VASP 6.6.1, with no zero-point terms. A learned potential proposed the structures, r²SCAN+rVV10 converged them, and any other method is a single point on those. This sort of step hasn't been checked against measurements. Where 17 of our saddles' energies from the gas were set against experiments, mostly for small molecules on silicon and metals, r²SCAN+rVV10 was off by 0.38 eV on average (70% of their mean size), and too low in 16. On the same structures the error was 0.30 eV (55%) in rev-vdW-DF2, 0.28 eV (51%) in RPBE. These checks, and any counts of repeated searches, are from calculations in our DFT code, another code. On our DFT code's structures for 81 cases, VASP's barriers and energies differed from that code's by a mean 0.016 eV in r²SCAN+rVV10 (1.4% of their mean size), by 0.009 eV or less in HSE06-D3(BJ) and RPBE (under 1%), and by 0.031 eV in rev-vdW-DF2 (3%). In the 38 quickest of 64 cases that were repeated whole, r²SCAN+rVV10's values differed by a median 0.013 eV (1%). But three of those searches ended with another path or site, and had values up to fourfold, or 1.5 eV, apart. RPBE has no dispersion term, so can put a state that dispersion binds, as it does a large adsorbed molecule, far too high. The methods' agreement is therefore also counted without it. A value “on a cluster” is a hybrid's on the slab, corrected to the named method on a cluster that is cut from it, and so isn't independent of that hybrid's."], "members": [{"member": "Al(CH₃)₃(g) + H* → Al(CH₃)₂* + CH₄(g)", "r²SCAN+rVV10": -0.7, "CCSD(T) on a cluster": -0.84, "HSE06-D3(BJ)": -0.85, "rev-vdW-DF2": -0.68, "RPBE": -0.09, "ωB97M-V on a cluster": -0.8}, {"member": "CH₄(g) + H* → CH₃* + H₂(g)", "r²SCAN+rVV10": 0.81, "CCSD(T) on a cluster": 0.77, "HSE06-D3(BJ)": 0.8, "rev-vdW-DF2": 0.67, "RPBE": 1.11, "ωB97M-V on a cluster": 0.79}, {"member": "SiH₂Cl₂(g) + H* → SiH₂Cl* + HCl(g)", "r²SCAN+rVV10": 0.53, "CCSD(T) on a cluster": 0.3, "HSE06-D3(BJ)": 0.28, "rev-vdW-DF2": 0.45, "RPBE": 1.02, "ωB97M-V on a cluster": 0.33}, {"member": "SiH₄(g) + H* → SiH₃* + H₂(g)", "note": "Its own record lists a doubt.", "r²SCAN+rVV10": -0.2, "CCSD(T) on a cluster": -0.3, "HSE06-D3(BJ)": -0.31, "rev-vdW-DF2": -0.24, "RPBE": 0.27, "ωB97M-V on a cluster": -0.29}], "agreement": {"margin": 0.03, "all methods but CCSD(T) on a cluster and RPBE and ωB97M-V on a cluster": {"on_each_member's_sign": {"agree": 4, "disagree": 0}, "on_each_pair's_order": {"agree": 6, "disagree": 0}}, "all methods": {"on_each_member's_sign": {"agree": 3, "disagree": 1}, "on_each_pair's_order": {"agree": 6, "disagree": 0}}, "HSE06-D3(BJ) against r²SCAN+rVV10": {"on_each_member's_sign": {"agree": 4, "disagree": 0}, "on_each_pair's_order": {"agree": 6, "disagree": 0}, "mean_difference": -0.13, "mean_absolute_difference_as_percent_of_the_mean_size": 23.2, "mean_absolute_difference_in_changes_between_members_as_percent_of_their_mean_size": 14.4}, "rev-vdW-DF2 against r²SCAN+rVV10": {"on_each_member's_sign": {"agree": 4, "disagree": 0}, "on_each_pair's_order": {"agree": 6, "disagree": 0}, "mean_difference": -0.06, "mean_absolute_difference_as_percent_of_the_mean_size": 12.5, "mean_absolute_difference_in_changes_between_members_as_percent_of_their_mean_size": 9.9}, "CCSD(T) on a cluster against r²SCAN+rVV10": {"on_each_member's_sign": {"agree": 4, "disagree": 0}, "on_each_pair's_order": {"agree": 6, "disagree": 0}, "mean_difference": -0.128, "mean_absolute_difference_as_percent_of_the_mean_size": 22.8, "mean_absolute_difference_in_changes_between_members_as_percent_of_their_mean_size": 11.6}, "RPBE against r²SCAN+rVV10": {"on_each_member's_sign": {"agree": 3, "disagree": 1}, "on_each_pair's_order": {"agree": 6, "disagree": 0}, "mean_difference": 0.468, "mean_absolute_difference_as_percent_of_the_mean_size": 83.5, "mean_absolute_difference_in_changes_between_members_as_percent_of_their_mean_size": 18.1}, "ωB97M-V on a cluster against r²SCAN+rVV10": {"on_each_member's_sign": {"agree": 4, "disagree": 0}, "on_each_pair's_order": {"agree": 6, "disagree": 0}, "mean_difference": -0.103, "mean_absolute_difference_as_percent_of_the_mean_size": 18.3, "mean_absolute_difference_in_changes_between_members_as_percent_of_their_mean_size": 10.5}}}]}